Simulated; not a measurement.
{"formula": "RbTaOI4", "space_group": "C2", "property": "band gap", "method": {"name": "HSE06, without phonons or spin–orbit coupling, but for the values that name the coupling", "program": "dft", "known_error": "We have no test on such crystals, and in our tests on other compounds of early transition metals HSE06 was usually wider than the measured gap, mostly an edge of absorption, by 0.4 to 1.0 eV."}, "notes": ["The change that spin–orbit coupling makes to the gap is from HSE06 made self-consistent with it.", "Coordinates of k are in the reciprocal axes of the conventional cell."], "values": {"band_gap_eV": 1.76, "gap_type": "indirect, but nearly direct", "valence_top_at": "zone-boundary point k = (1, 0, −0.5)", "conduction_bottom_at": "Γ", "least_direct_gap_eV": 1.79, "least_direct_gap_at": "Γ", "band_gap_with_spin_orbit_eV": 1.65, "gap_type_with_spin_orbit": "direct, or nearly so", "least_direct_gap_with_spin_orbit_eV": 1.65}, "structure": {"cell": {"a": 14.554, "b": 3.985, "c": 8.453, "beta": 107.3}, "sites": [["Rb", "2a", 0, 0, 0], ["Ta", "2b", 0, 0.4523, 0.5], ["O", "2b", 0, 0.9953, 0.5], ["I", "4c", 0.1405, 0.5023, 0.3414], ["I", "4c", 0.1455, 0.5005, 0.8007]], "relaxed_in": "r²SCAN+rVV10", "starting_structure": "a calculated one from the Alexandria database"}, "ground_state": {"method": "r²SCAN+rVV10", "program": "dft", "energy_above_hull_meV_per_atom": 25, "band_gap_eV": 1.19, "band_gap_with_spin_orbit_eV": 1.11, "magnetic_order": "none"}, "run_times": {"this_property": ["HSE06 single point with band energies (7 atoms, 80 k-points, bands at 5 k-points): 36 s on 16 vCPUs (Intel Xeon).", "HSE06 single point (7 atoms, 20 k-points): 12 s on 16 vCPUs (Intel Xeon).", "HSE06+SOC single point (7 atoms, 20 k-points): 1.9 min on 16 vCPUs (Intel Xeon).", "Together these used 43 vCPU-minutes."]}}